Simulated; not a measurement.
{"formula": "Zn5Ge", "space_group": "Cmmm", "property": "electric field gradients and quadrupole couplings", "method": {"name": "r²SCAN", "program": "dft", "known_error": "In our tests on 74 crystals, 83 quadrupole couplings of various elements lay typically 10% from the measured ones, and within 25% four times in five, though small ones can be far off."}, "caution": "Some of these results are doubtful; see the notes after them.", "values": {"sites": null}, "structure": {"cell": {"a": 3.918, "b": 11.859, "c": 3.916}, "sites": [["Zn", "2a", 0, 0, 0], ["Zn", "4i", 0, 0.3285, 0], ["Zn", "4j", 0, 0.1714, 0.5], ["Ge", "2c", 0.5, 0, 0.5]], "relaxed_in": "r²SCAN", "starting_structure": "a calculated one from the Alexandria database"}, "ground_state": {"method": "r²SCAN", "program": "dft", "energy_above_hull_meV_per_atom": 130, "magnetic_order": "none"}, "notes_on_the_results": {"notes": ["The gradients are for atoms at rest. Vzz is the tensor's principal value of largest size, in 10²¹ V/m², and η its asymmetry. C_Q is the size of eQVzz/h, for ⁶⁷Zn, which has spin 5/2 and Q = +122 mb (Stone, IAEA, INDC(NDS)-0833, 2021). A site's number counts its element's sites in the structure's order. None is given as a value, since a gradient at Zn didn't settle.", "The gradient at Zn1 didn't settle, since its Vzz of about −0.08 changes by 0.07 on a coarser mesh of k-points.", "The gradient at Zn2 didn't settle, since its Vzz of about −0.15 changes by 0.06 on a coarser mesh of k-points.", "The gradient at Zn3 didn't settle, since its Vzz of about −0.10 changes by 0.06 on a coarser mesh of k-points.", "Vzz at other sites: Ge +1.76.", "At another element's site that isn't called unsure, a coarser mesh of k-points may change the gradient by up to a quarter, or by 0.04 × 10²¹ V/m² where it is small."]}, "run_times": {"this_property": ["r²SCAN single point with electric field gradients (6 atoms, 4,200 k-points): 14 s on 16 vCPUs (AMD EPYC).", "r²SCAN single point with electric field gradients (6 atoms, 2,112 k-points): 33 s on 4 vCPUs (Intel Xeon).", "Together these used 5.9 vCPU-minutes."]}}